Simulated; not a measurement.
{"material": "amorphous SiO₂/largely crystalline HfO₂ with an oxide layer of Tl, at 3.6×10¹⁴ cations/cm²", "family": "thinner and thicker dipole layers between amorphous silica and largely crystalline hafnia", "design": {"dopant": "Tl", "codopant": null, "share": 50, "cations": 4}, "added_cations_1e14_per_cm2": {"Tl": 3.63}, "method": "Learned potentials made this structure. NEP89 quenched the two films, and PET-MAD relaxed them, and then, with every mass set to 25 u, melted the middle of the stack at 5000 K, held it at 3200 K for 4.5 ps, cooled it to 1400 K in 9 ps and then to 100 K, and relaxed it. r²SCAN at 500 eV (PAW, Γ point, dipole correction) then relaxed it for up to 12 steps, towards 0.12 eV/Å. Atoms tagged 0 stayed where the potentials put them, and those tagged 2 moved as one body. The undoped stacks' and crystalline oxides' values were calculated beforehand in the DFT code, with the same PAW files. A threshold shift is the vacuum step of a blank, which is the same stack with a layer of HfO₂, less this stack's. The blank's layer has as many cations as this one. What HSE06 adds to the blank is taken from a blank with eight. No cell was tested for whether bonds still join the silica to the hafnia.", "check_against_measurements": "At this dose the method failed its check. With La, Al and Y, mean shifts from the blank were 0.165 V off, where predicting no shift gives 0.166, though the three came out in the measured order. From the stack with no layer, which wasn't the check's zero, they were 0.05 V off. The measured values were interpolated or scaled from other doses, and the other elements and quantities are unchecked at this one. No measured shift was compared for Tl.", "limits": "There is no silicon channel, gate metal or fixed charge, and the layer was put at the interface by hand. The potentials have no explicit long-range electrostatics. PET-MAD's energies favour large dipoles more than r²SCAN's do, so it probably exaggerates differences between layers. The slab's free faces can set its gap. The melt's height is fixed by an assumed volume for each oxide, which the added thickness mostly repeats.", "note": "This is one small glass. Its step scatters from glass to glass by 0.6 to 1.2 V, depending on the layer, so only the mean of many is a prediction. A state's shares are as the DFT code divides it among the atoms, and another division would give other shares.", "zero_of_the_shifts": "The blank only adds HfO₂ to HfO₂, which should shift nothing, yet its vacuum step lies 0.21 ± 0.05 V from that of the stack with no layer, for an unknown cause. So the zero of these shifts is unsure by about that much, and those from the blank were mostly more negative than the measured ones.", "threshold_shift_of_all_cells_V": {"mean": -0.675, "standard_error": 0.078, "cells": 127, "mean_from_the_stack_with_no_layer": -0.463}, "r2SCAN": {"vacuum_step_hafnia_less_silica_eV": -1.302, "slab_gap_eV": 3.316, "highest_filled_state_shares": {"Si": 0.03, "O": 0.57, "Hf": 0.01, "Tl": 0.39}, "lowest_empty_state_shares": {"Si": 0.0, "O": 0.42, "Hf": 0.57, "Tl": 0.01}, "threshold_shift_V": -0.518, "largest_force_left_eV_per_angstrom": 0.058, "dopants": {"Tl": {"effective_coordination_number": 3.8, "oxygen_bond_angstrom": 2.663, "share_of_its_oxygens_on_Si": 0.64, "share_of_its_oxygens_on_Hf": 0.57}}, "Si_O_Si_bridges": 44, "oxygens_on_one_Si": 8, "O_O_bonds": 0}, "structure_from_the_learned_potentials": {"cell_angstrom": [10.5, 10.5, 28.0], "elements": "Si Si Si O O O O O Si O O O O O O O O O Si O Si O O O Si O O O O O Si O Si O O Si Si O Si Si Si O O O Si O O O Si O O Si O Si Si O O O O O O O O Si O O O Si Si O Si Si Hf O O Hf Hf O Hf O O O O O O Hf O Hf O Hf Hf O O Hf Hf O O O O Hf O O Hf O O O O Hf Hf Hf O Hf O O O O O Hf O O O O O Hf O Hf Hf O Hf O O O Hf O Hf O O O O O Hf O O O O Tl Tl O Tl Tl", "tags": "101000110010010110110100101010110101100011110110011011010001100101011000122122212221121222221212122211121121112211112121112121221111222221211121111111", "positions_angstrom": [[5.01, 7.736, 11.403], [5.356, 6.507, 5.937], [5.451, 1.671, 9.366], [4.18, 5.397, 5.776], [1.628, 4.806, 5.704], [1.114, 8.47, 7.871], [6.634, 3.939, 10.639], [4.683, 3.59, 12.356], [8.049, 5.33, 6.149], [6.78, 2.412, 8.602], [0.043, 1.097, 13.205], [6.089, 2.103, 6.085], [2.906, 4.525, 8.0], [2.528, 1.983, 12.406], [0.042, 10.028, 6.072], [6.566, 1.21, 10.529], [5.488, 6.2, 11.881], [6.75, 5.894, 5.344], [2.975, 5.564, 9.224], [5.75, 8.882, 12.249], [1.043, 8.726, 6.279], [5.498, 7.954, 9.861], [2.514, 9.02, 5.72], [9.442, 9.755, 8.405], [0.064, 1.976, 9.524], [4.476, 9.098, 7.623], [3.392, 7.927, 11.433], [7.927, 3.803, 6.657], [2.039, 10.01, 12.31], [8.487, 1.21, 6.854], [0.405, 4.691, 10.469], [0.677, 0.991, 10.641], [0.017, 8.71, 9.029], [0.264, 4.546, 12.05], [3.513, 2.834, 6.063], [1.255, 0.946, 12.167], [7.609, 2.523, 10.708], [0.571, 7.324, 5.618], [4.574, 1.642, 6.436], [4.758, 7.742, 8.457], [4.121, 2.051, 12.06], [8.98, 2.262, 9.81], [4.233, 1.952, 10.415], [4.914, 0.868, 12.901], [0.358, 5.767, 6.058], [0.877, 3.347, 9.719], [0.946, 8.821, 10.346], [5.62, 6.753, 7.52], [9.351, 6.058, 8.583], [1.617, 5.722, 10.099], [9.419, 5.055, 9.848], [4.083, 9.208, 6.042], [4.196, 4.966, 10.107], [10.169, 4.979, 13.506], [9.804, 0.37, 7.276], [9.534, 7.471, 9.322], [4.896, 7.964, 5.318], [0.142, 5.61, 7.678], [4.504, 1.344, 8.041], [7.534, 0.144, 13.304], [0.942, 5.023, 14.572], [0.369, 1.413, 7.981], [4.37, 0.25, 5.619], [5.299, 4.66, 11.252], [9.456, 5.36, 5.322], [1.123, 7.547, 12.717], [3.315, 7.041, 8.624], [1.85, 8.502, 11.685], [6.009, 10.149, 13.274], [8.207, 6.273, 7.469], [3.06, 4.377, 6.377], [7.349, 2.369, 7.066], [6.549, 8.387, 16.242], [9.862, 5.185, 22.626], [6.365, 7.992, 22.681], [7.907, 9.852, 18.774], [1.115, 9.143, 22.25], [9.864, 10.435, 22.627], [8.113, 3.892, 22.255], [9.304, 1.044, 18.709], [1.114, 7.673, 20.86], [1.112, 5.149, 20.668], [2.862, 5.185, 22.622], [8.107, 2.633, 12.223], [7.159, 2.225, 15.238], [2.864, 1.309, 21.152], [9.814, 1.766, 15.803], [8.116, 9.142, 22.255], [6.361, 2.742, 22.682], [6.363, 1.306, 21.157], [1.113, 3.893, 22.25], [8.111, 2.422, 20.868], [4.655, 0.943, 16.828], [2.864, 6.559, 21.152], [8.139, 5.573, 18.144], [4.622, 10.398, 20.669], [7.416, 3.808, 17.828], [2.865, 7.995, 22.677], [4.619, 5.149, 20.67], [4.614, 3.893, 22.252], [1.285, 10.158, 17.214], [4.797, 3.548, 16.894], [0.992, 5.535, 18.412], [8.114, 7.672, 20.866], [7.749, 6.856, 16.614], [9.061, 6.109, 13.497], [8.113, 5.146, 20.672], [4.598, 7.153, 18.449], [0.428, 3.515, 15.853], [1.241, 8.752, 18.574], [4.616, 7.673, 20.864], [9.861, 1.307, 21.154], [2.888, 6.29, 19.066], [9.949, 4.707, 17.214], [2.028, 2.213, 15.669], [6.423, 0.994, 18.884], [8.113, 10.397, 20.672], [6.385, 2.382, 16.995], [6.363, 5.183, 22.629], [9.726, 9.027, 18.585], [3.381, 8.868, 18.607], [1.182, 7.231, 17.401], [1.112, 10.398, 20.668], [8.655, 1.742, 13.885], [9.867, 7.994, 22.678], [4.554, 0.009, 18.564], [4.617, 9.143, 22.252], [1.111, 2.422, 20.86], [9.93, 0.293, 17.042], [3.081, 1.351, 18.953], [5.755, 9.423, 14.726], [6.389, 6.431, 19.03], [6.365, 6.556, 21.156], [4.614, 2.424, 20.862], [9.863, 6.558, 21.153], [6.364, 10.433, 22.63], [2.865, 10.436, 22.62], [9.492, 3.67, 14.26], [2.862, 2.745, 22.676], [6.072, 8.951, 18.209], [3.184, 2.499, 17.207], [8.058, 9.938, 16.712], [9.864, 2.744, 22.679], [9.781, 6.355, 19.133], [4.911, 7.28, 16.551], [2.817, 6.51, 14.237], [9.152, 8.184, 12.37], [1.84, 3.958, 17.526], [2.854, 10.16, 14.956], [7.006, 5.109, 14.449]]}, "structure_after_r2SCAN": {"cell_angstrom": [10.5, 10.5, 28.0], "elements": "Si Si Si O O O O O Si O O O O O O O O O Si O Si O O O Si O O O O O Si O Si O O Si Si O Si Si Si O O O Si O O O Si O O Si O Si Si O O O O O O O O Si O O O Si Si O Si Si Hf O O Hf Hf O Hf O O O O O O Hf O Hf O Hf Hf O O Hf Hf O O O O Hf O O Hf O O O O Hf Hf Hf O Hf O O O O O Hf O O O O O Hf O Hf Hf O Hf O O O Hf O Hf O O O O O Hf O O O O Tl Tl O Tl Tl", "tags": "101000110010010110110100101010110101100011110110011011010001100101011000122122212221121222221212122211121121112211112121112121221111222221211121111111", "positions_angstrom": [[5.006, 7.752, 11.399], [5.356, 6.507, 5.937], [5.447, 1.677, 9.363], [4.18, 5.397, 5.776], [1.628, 4.806, 5.704], [1.114, 8.47, 7.871], [6.618, 3.944, 10.626], [4.669, 3.598, 12.345], [8.049, 5.33, 6.149], [6.78, 2.412, 8.602], [0.022, 1.11, 13.198], [6.089, 2.103, 6.085], [2.906, 4.525, 8.0], [2.507, 1.994, 12.388], [0.042, 10.028, 6.072], [6.556, 1.216, 10.527], [5.477, 6.213, 11.873], [6.75, 5.894, 5.344], [2.971, 5.565, 9.22], [5.756, 8.899, 12.236], [1.043, 8.726, 6.279], [5.496, 7.961, 9.859], [2.514, 9.02, 5.72], [9.442, 9.755, 8.405], [0.057, 1.978, 9.519], [4.476, 9.098, 7.623], [3.393, 7.956, 11.432], [7.927, 3.803, 6.657], [2.012, 10.018, 12.312], [8.487, 1.21, 6.854], [0.404, 4.689, 10.462], [0.666, 0.991, 10.634], [0.017, 8.71, 9.029], [0.261, 4.536, 12.043], [3.513, 2.834, 6.063], [1.237, 0.954, 12.159], [7.598, 2.529, 10.698], [0.571, 7.324, 5.618], [4.574, 1.642, 6.436], [4.758, 7.742, 8.457], [4.099, 2.066, 12.046], [8.974, 2.264, 9.804], [4.223, 1.955, 10.407], [4.888, 0.883, 12.89], [0.358, 5.767, 6.058], [0.871, 3.347, 9.71], [0.944, 8.824, 10.343], [5.62, 6.753, 7.52], [9.351, 6.058, 8.583], [1.612, 5.719, 10.093], [9.416, 5.052, 9.844], [4.083, 9.208, 6.042], [4.187, 4.974, 10.107], [10.136, 5.0, 13.476], [9.804, 0.37, 7.276], [9.536, 7.47, 9.322], [4.896, 7.964, 5.318], [0.142, 5.61, 7.678], [4.504, 1.344, 8.041], [7.504, 0.165, 13.32], [0.883, 5.076, 14.564], [0.369, 1.413, 7.981], [4.37, 0.25, 5.619], [5.288, 4.671, 11.246], [9.456, 5.36, 5.322], [1.116, 7.546, 12.697], [3.315, 7.041, 8.624], [1.846, 8.514, 11.68], [5.977, 10.169, 13.265], [8.207, 6.273, 7.469], [3.06, 4.377, 6.377], [7.349, 2.369, 7.066], [6.443, 8.407, 16.236], [9.751, 5.186, 22.615], [6.255, 7.993, 22.67], [7.788, 9.858, 18.772], [1.005, 9.144, 22.239], [9.753, 10.436, 22.616], [8.002, 3.894, 22.244], [9.186, 1.082, 18.705], [1.003, 7.674, 20.849], [1.002, 5.15, 20.657], [2.752, 5.186, 22.61], [8.087, 2.64, 12.216], [7.138, 2.26, 15.245], [2.753, 1.311, 21.14], [9.794, 1.796, 15.803], [8.005, 9.143, 22.244], [6.25, 2.744, 22.671], [6.252, 1.307, 21.146], [1.003, 3.894, 22.239], [8.001, 2.423, 20.857], [4.566, 0.979, 16.819], [2.754, 6.56, 21.141], [8.049, 5.592, 18.108], [4.512, 10.4, 20.658], [7.346, 3.816, 17.824], [2.754, 7.996, 22.666], [4.508, 5.151, 20.659], [4.504, 3.894, 22.241], [1.169, 10.223, 17.245], [4.748, 3.587, 16.87], [0.888, 5.575, 18.398], [8.004, 7.673, 20.855], [7.642, 6.878, 16.582], [9.016, 6.116, 13.418], [8.002, 5.147, 20.66], [4.496, 7.19, 18.443], [0.381, 3.555, 15.837], [1.142, 8.809, 18.594], [4.506, 7.675, 20.852], [9.751, 1.308, 21.143], [2.79, 6.314, 19.059], [9.862, 4.754, 17.182], [2.017, 2.308, 15.623], [6.321, 1.018, 18.883], [8.002, 10.398, 20.661], [6.315, 2.398, 16.985], [6.252, 5.184, 22.618], [9.618, 9.07, 18.578], [3.274, 8.908, 18.608], [1.085, 7.289, 17.423], [1.002, 10.4, 20.657], [8.636, 1.762, 13.88], [9.756, 7.996, 22.667], [4.442, 0.049, 18.555], [4.507, 9.144, 22.241], [1.001, 2.423, 20.85], [9.806, 0.323, 17.051], [2.991, 1.395, 18.943], [5.682, 9.453, 14.71], [6.293, 6.449, 19.014], [6.254, 6.558, 21.144], [4.504, 2.425, 20.851], [9.752, 6.559, 21.142], [6.254, 10.434, 22.62], [2.754, 10.437, 22.609], [9.458, 3.691, 14.234], [2.751, 2.746, 22.665], [5.954, 8.968, 18.21], [3.125, 2.567, 17.196], [7.935, 9.962, 16.711], [9.754, 2.746, 22.668], [9.668, 6.372, 19.119], [4.795, 7.318, 16.545], [2.795, 6.515, 14.212], [9.14, 8.22, 12.347], [1.739, 3.978, 17.539], [2.771, 10.259, 14.976], [6.965, 5.078, 14.418]]}, "run_times": ["melt and quench of 2 cells with the learned potential PET-MAD, 64 runs (150 atoms): 1,851 to 4,333 s each on 4 vCPUs (AMD EPYC, Intel Xeon).", "r²SCAN relaxation, 127 runs (150 atoms): 107 to 1,980 s each on 16 vCPUs (AMD EPYC, Intel Xeon).", "HSE06 single point, 4 runs (150 atoms): 478 to 861 s each on 16 vCPUs (AMD EPYC, Intel Xeon)."]}